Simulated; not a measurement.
{"formula": "C9H6IN", "space_group": "P2_1/c", "property": "Bader charges", "method": {"name": "r²SCAN+rVV10, with Bader's analysis of the density", "program": "our DFT code", "known_error": "In our tests on over 100 crystals, our DFT code's and VASP's mean charges of an element differed by 0.01 e in the median, and by about 0.3 e at most, in perchlorates, where our DFT code's match a calculation with all the electrons."}, "notes": ["Sites are numbered by element in the order of the structure's list, and are given only where an element's atoms differ by 0.05 e or more.", "A Bader charge is not an oxidation state: in a salt it's usually smaller, and in an alloy it also counts how the atoms share the space.", "Our own script averages the atoms' charges, and gives any maximum of the density on a bond between two like atoms of a non-metal or metalloid to those atoms.", "The values leave out spin–orbit coupling.", "The remaining notes are on the crystal's structure and ground state.", "In a crystal of molecules, the gap in r²SCAN+rVV10 was typically 35 to 45% narrower than by G₀W₀ in our tests."], "structure": {"cell": {"a": 14.077, "b": 4.169, "c": 15.346, "beta": 119.94}, "sites": [["C", "4e", 0.0639, 0.2102, 0.1215], ["C", "4e", 0.0812, 0.1253, 0.2171], ["C", "4e", 0.1401, 0.1101, 0.6122], ["C", "4e", 0.173, 0.2292, 0.3024], ["C", "4e", 0.236, 0.499, 0.1983], ["C", "4e", 0.2517, 0.0792, 0.7956], ["C", "4e", 0.3193, 0.6847, 0.1963], ["C", "4e", 0.4081, 0.7182, 0.7852], ["C", "4e", 0.4141, 0.6954, 0.3765], ["H", "4e", -0.01, 0.1298, 0.0552], ["H", "4e", 0.0214, -0.0225, 0.2229], ["H", "4e", 0.128, 0.0503, 0.5386], ["H", "4e", 0.188, 0.1665, 0.3768], ["H", "4e", 0.4734, 0.5759, 0.787], ["H", "4e", 0.4845, 0.7273, 0.947], ["N", "4e", 0.3398, 0.522, 0.3828], ["I", "4e", 0.3143, 0.6828, 0.5613]], "relaxed_in": "r²SCAN+rVV10", "starting_structure": "a measured one from the Crystallography Open Database"}, "values": {"mean_charges_e": {"C": 0.08, "H": 0.07, "N": -1.3, "I": 0.18}, "charges_of_unlike_sites_e": {"C1": -0.04, "C2": -0.04, "C3": -0.04, "C4": -0.03, "C5": 0.01, "C6": 0.51, "C7": -0.27, "C8": 0.0, "C9": 0.62}, "mean_basin_volumes_Å3": {"C": 10.6, "H": 6.6, "N": 15.6, "I": 42.2}}, "ground_state": {"method": "r²SCAN+rVV10", "program": "our DFT code", "energy_above_hull_meV_per_atom": 277, "magnetic_order": "none"}, "notes_on_the_results": {"notes": ["The remaining notes are on the crystal's structure and ground state.", "Its volume ends 6% smaller than in the measured structure from which it began. The calculation leaves out thermal and zero-point expansion."]}, "run_times": {"this_property": ["Our DFT code, r²SCAN+rVV10 single point with Bader charges (68 atoms, 56 k-points): 45 s on 16 vCPUs (Intel Xeon)."]}}